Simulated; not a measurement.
{"formula": "C12H24CdCl6N4O2", "space_group": "P-1", "property": "band gap under pressure", "method": {"name": "r²SCAN+rVV10, from cells of slightly less and more volume with the shape and atoms relaxed, at 0 K", "program": "dft", "known_error": "In our tests of r²SCAN on nine mostly stiff crystals without moments, the gap's dE/d ln V was on average 1.0 eV from the measured one and its dE/dP 7 meV per GPa, though a soft crystal's error per GPa can be many times that."}, "notes": ["Its molecules, chains or layers are only weakly bound to one another, so the modulus, and any slope per GPa, is rough.", "The remaining notes are on the crystal's structure and ground state.", "In a crystal of molecules, the gap in r²SCAN+rVV10 was typically 35 to 45% narrower than by G₀W₀ in our tests."], "caution": "Some of these results are doubtful; see the notes after them.", "values": {"gap_slope_with_pressure_meV_per_GPa": -16.5, "gap_slope_with_log_volume_eV": 0.3, "least_direct_gap_slope_with_log_volume_eV": 0.08, "hydrostatic_bulk_modulus_GPa": 18.0}, "structure": {"cell": {"a": 7.639, "b": 7.713, "c": 9.593, "alpha": 79.98, "beta": 81.28, "gamma": 66.93}, "sites": [["N", "2i", 0.2709, 0.3537, 0.9524], ["N", "2i", 0.3914, 0.8497, 0.4543], ["H", "2i", 0.0307, 0.0049, 0.6348], ["H", "2i", 0.0688, 0.1832, 0.6372], ["H", "2i", 0.1546, 0.5724, 0.6299], ["H", "2i", 0.1515, 0.3581, 0.9109], ["H", "2i", 0.2163, 0.4464, 0.3951], ["H", "2i", 0.2239, 0.4281, 0.0393], ["H", "2i", 0.2642, 0.9616, 0.4833], ["H", "2i", 0.3147, 0.5913, 0.8363], ["H", "2i", 0.3102, 0.8654, 0.2555], ["H", "2i", 0.3482, 0.2138, 0.9869], ["H", "2i", 0.474, 0.6027, 0.1113], ["H", "2i", 0.5243, 0.172, 0.3463], ["Cd", "1a", 0, 0, 0], ["C", "2i", 0.283, 0.4507, 0.6058], ["C", "2i", 0.3161, 0.3816, 0.4757], ["C", "2i", 0.389, 0.4375, 0.8462], ["C", "2i", 0.4168, 0.3656, 0.7058], ["C", "2i", 0.4201, 0.7885, 0.3273], ["C", "2i", 0.4833, 0.2307, 0.4469], ["O", "2i", 0.0699, 0.1005, 0.5711], ["Cl", "2i", 0.0504, 0.1748, 0.1964], ["Cl", "2i", 0.093, 0.6624, 0.1693], ["Cl", "2i", 0.3535, 0.9232, 0.8946]], "relaxed_in": "r²SCAN+rVV10", "starting_structure": "a measured one from the Crystallography Open Database"}, "ground_state": {"method": "r²SCAN+rVV10", "program": "dft", "energy_above_hull_meV_per_atom": 133, "band_gap_eV": 2.95, "magnetic_order": "none"}, "notes_on_the_results": {"notes": ["With 2% less and more volume (steps of 0.02 in ln V), and the shape and atoms relaxed, the pressure changes by +0.38 and −0.34 GPa, which is a bulk modulus of 18.0 GPa. Each 1% of volume changes a by 0.57%, b by 0.33% and c by 0.24%, and the angles too.", "The r²SCAN+rVV10 gap changes by −8 meV when squeezed and by +4 meV when stretched, so dE/d ln V is 0.30 eV and dE/dP is −16.5 meV per GPa. The two sides differ, so that slope is rough.", "The least direct gap changes by −4 meV when squeezed and by 0 meV when stretched, so its dE/d ln V is 0.08 eV and its dE/dP is −4.7 meV per GPa. The two sides differ, so that slope is rough.", "A slope of under 1 eV in the volume is within the method's error, so even its sign is unsure."]}, "run_times": {"this_property": ["r²SCAN+rVV10 relaxation in a fixed cell, 11 runs (49 atoms, 80 k-points): from 28 s (1 step) to 2.1 min (9 steps) on 16 vCPUs, summing to 12 min.", "r²SCAN+rVV10 single point with band energies, 3 runs (49 atoms, 3×3×3 k-mesh): from 18 s to 24 s (both of those: bands at 55 k-points) on 16 vCPUs, summing to 61 s.", "Together these used 3.5 vCPU-hours."]}}